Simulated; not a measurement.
{"formula": "HgRhF6", "space_group": "R-3", "property": "magnetic ordering temperature, exchange couplings and magnons", "method": {"name": "r²SCAN fit to collinear orders' energies, with a classical Monte Carlo", "program": "The DFT code and UppASD 6.0.2", "known_error": "On insulators in our tests, it came within a quarter of the measured ordering temperature for 8 of 17, and was mostly too high."}, "notes": ["These values belong to the calculated collinear order, which may well not be the real one, and another order would have others.", "The couplings are from the energies of collinear orders, with the relaxed crystal held. 18 runs were made, in cells of up to 32 atoms. The k-meshes have 48 to 98 points.", "The Curie–Weiss temperature is much rougher than an ordering temperature, and can have the wrong sign where couplings compete.", "A coupling's neighbours are the number of such pairs that an atom of its first site has, on average.", "With the same couplings, quantum spins S would have mean-field and Curie–Weiss temperatures (S + 1)/S times as large as these classical ones.", "The values leave out spin–orbit coupling.", "The remaining notes are on the crystal's structure and ground state.", "The magnetic orders were compared without spin–orbit coupling, which is strong on Rh, and can change which is lowest.", "r²SCAN can choose the wrong magnetic order, or give one to a crystal that really has none."], "caution": "Some of these results are doubtful; see the notes after them.", "values": {"neel_temperature_K": 0.62, "mean_field_temperature_K": 1.4, "curie_weiss_temperature_K": -2.0, "model_keeps_the_order": null, "magnon_bandwidth_meV": null, "mean_spins_with_what_they_induce_μB": {"Rh": 1.0}, "chief_couplings": [{"pair": "Rh–Rh", "distance_Å": 5.15, "neighbours": 6, "spins": "67% opposed", "J_meV": -0.1}, {"pair": "Rh–Rh", "distance_Å": 5.71, "neighbours": 6, "spins": "33% opposed", "J_meV": 0.03}, {"pair": "Rh–Rh", "distance_Å": 7.69, "neighbours": 6, "spins": "opposed", "J_meV": -0.02}, {"pair": "Rh–Rh", "distance_Å": 8.91, "neighbours": 6, "spins": "67% opposed", "J_meV": 0.0}, {"pair": "Rh–Rh", "distance_Å": 9.25, "neighbours": 6, "spins": "33% opposed", "J_meV": 0.0}]}, "structure": {"cell": {"a": 5.146, "c": 14.646}, "sites": [["Hg", "3a", 0, 0, 0], ["Rh", "3b", 0, 0, 0.5], ["F", "18f", 0.0202, 0.3784, 0.0899]], "relaxed_in": "r²SCAN", "starting_structure": "a calculated one from the Materials Project"}, "ground_state": {"method": "r²SCAN", "program": "dft", "energy_above_hull_meV_per_atom": 0, "magnetic_order": "antiferromagnetic", "kind_of_order_is_decided_in_this_method": false}, "notes_on_the_results": {"notes": ["They are fitted to E = −Σ J e·e over pairs of unit vectors, so a positive J favours parallel spins. There are 6 couplings, out to 9.3 Å, which take in those of longer bonds. Of the couplings, 1 is too small to tell from none, and taken as none. The fit misses the energies by 0.00 meV per spin, where those energies span 0.50 meV per spin.", "All of one atom's couplings add up to: Rh +0.36 meV. In such a sum each counts as positive where it favours this order. In the model, parallel spins lie 0.44 meV per spin above this order, with the structure held.", "Cooled in UppASD, the model ends in a spiral or canted state, under 0.01 meV per spin below this order. That gain is 0.9% of the cooled state's energy. In that state the Rh–Rh pairs at 5.15 Å that are parallel in this order have a mean cosine of +0.62, and the Rh–Rh pairs at 5.15 Å that are opposed in this order have a mean cosine of −0.90. The gain is under twice what the fit misses its own energies by, so it doesn't show which state is really lower.", "In a classical Monte Carlo (UppASD) the cooled state orders at 0.62 K, against 1.4 K in mean field. That state isn't the collinear order that was calculated, but is nearly level with it and has no net moment either, so its temperatures are taken for the crystal's. Couplings that oppose this order cancel 43% of those that favour it. The Monte Carlo's figure is sensitive to errors in that share.", "The remaining notes are on the crystal's structure and ground state.", "The magnetic order is undecided, since the lowest states are too close to rank with confidence.", "The gap depends on the order: in r²SCAN and on the same k-points, another state, with a net moment of 1.0 μB per formula unit, has a gap that is 0.10 eV narrower.", "Without a U, the gap in r²SCAN of a compound with moments on an open d shell can be several times too narrow."]}, "run_times": {"this_property": ["r²SCAN single point, 16 runs (spin-polarised): from 8 s (16 atoms, 90 k-points) to 32 s (32 atoms, 48 k-points) on 16 vCPUs (AMD EPYC), summing to 5.2 min.", "r²SCAN single point, 2 runs (16 atoms, 98 k-points, spin-polarised): 12 to 24 s each on 4 vCPUs (AMD EPYC).", "UppASD, classical Heisenberg Monte Carlo temperature scan with the model's ground state (2 spins and 30 couplings per cell, supercells of some thousands of spins): 43 s on 16 vCPUs (AMD EPYC).", "Together these used 97 vCPU-minutes."]}}